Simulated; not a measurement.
{"formula": "YTiPd6", "space_group": "P4/mmm", "property": "electric field gradients and quadrupole couplings", "method": {"name": "r²SCAN", "program": "our DFT code", "known_error": "In our tests on 74 crystals, 83 quadrupole couplings of various elements lay typically 10% from the measured ones, and within 25% four times in five, though small ones can be far off."}, "notes": ["The gradients are for atoms at rest. Vzz is the tensor's principal value of largest size. A coupling is the size of eQVzz/h, for the isotope's tabulated quadrupole moment Q (Stone, IAEA, INDC(NDS)-0833, 2021). A site's number counts its element's sites in the structure's order."], "caution": "Some of these results are doubtful; see the notes after them.", "structure": {"cell": {"a": 3.999, "c": 7.973}, "sites": [["Y", "1a", 0, 0, 0], ["Ti", "1b", 0, 0, 0.5], ["Pd", "1c", 0.5, 0.5, 0], ["Pd", "1d", 0.5, 0.5, 0.5], ["Pd", "4i", 0, 0.5, 0.2673]], "relaxed_in": "r²SCAN", "starting_structure": "a calculated one from the Alexandria database"}, "values": {"sites": {"Y": {"Vzz_1e21_V_per_m2": 0.75, "asymmetry": 0.0}, "Ti": {"Vzz_1e21_V_per_m2": -0.61, "asymmetry": 0.0, "Vzz_axis": "along c", "isotope": "49Ti", "quadrupole_coupling_size_MHz": 3.66, "highest_NQR_line_MHz": 0.784}, "Pd1": {"Vzz_1e21_V_per_m2": -11.3, "asymmetry": 0.0, "isotope": "105Pd", "quadrupole_coupling_size_MHz": 180, "highest_NQR_line_MHz": 53.9}, "Pd2": {"Vzz_1e21_V_per_m2": -7.9, "asymmetry": 0.0, "isotope": "105Pd", "quadrupole_coupling_size_MHz": 126, "highest_NQR_line_MHz": 37.8}, "Pd3": {"Vzz_1e21_V_per_m2": -9.49, "asymmetry": 0.07, "isotope": "105Pd", "quadrupole_coupling_size_MHz": 151, "highest_NQR_line_MHz": 45.4}}}, "ground_state": {"method": "r²SCAN", "program": "our DFT code", "energy_above_hull_meV_per_atom": 0, "magnetic_order": "none"}, "notes_on_the_results": {"notes": ["The gradient at Pd1, Pd2 and Pd3 is what is left of large parts that cancel. In our repeats of gradients over 0.3 × 10²¹ V/m² that passed our other checks, our DFT code's and VASP's sizes differed by over a quarter at 3 of 36 sites of Pd and 12 of 55 of Pt.", "At Y, Pd1, Pd2 and Pd3, a coarser mesh of k-points may change the gradient by up to a quarter, or by 0.04 × 10²¹ V/m² where it is small."]}, "run_times": {"this_property": ["Our DFT code, r²SCAN single point with electric field gradients (8 atoms, 3,150 k-points): 16 s on 16 vCPUs (AMD EPYC).", "Our DFT code, r²SCAN single point with electric field gradients (8 atoms, 1,440 k-points): 30 s on 4 vCPUs (AMD EPYC).", "Together these used 6.3 vCPU-minutes."]}}